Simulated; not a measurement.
{"formula": "LuBi2O4Cl", "space_group": "P4/mmm", "property": "Seebeck coefficient against doping and temperature", "of": {"carriers": "holes"}, "method": {"name": "Boltzmann equation at a constant relaxation time, on r²SCAN's bands with spin–orbit coupling", "program": "The DFT code and BoltzTraP2 26.3.1", "known_error": "In our only tests with gaps over 1 eV in r²SCAN, on three oxides and TiCoSb, whose gaps reach 2.2 eV, it fell short of all 14 measured coefficients, typically by a third. Our checks add no k-points between the lines that a note describes, so a value can occasionally be off by several times what they show, above all where many bands cross near an edge, as in a supercell."}, "notes": ["Each mass is that of one parabolic band with as many holes and the same conductivity or Seebeck coefficient.", "While one sign of carrier conducts, the coefficient depends on how the relaxation time changes with energy, and not on its length. The second set of values has scattering in proportion to the density of states, which in doped crystals missed measurements by more, nearly always falling short, and sometimes had the wrong sign.", "Doping only moves the Fermi level in the static crystal's bands, which is crude at 10²¹ per cm³. Phonon drag and polarons are left out, and whether the crystal can be so doped or so heated isn't calculated.", "The remaining notes are on the crystal's structure and ground state.", "The gap in r²SCAN is typically 20 to 30% too narrow, by our tests.", "With spin–orbit coupling a gap in r²SCAN is usually too narrow, so it needn't be nearer the real one than the gap without."], "caution": "Some of these results are doubtful; see the notes after them.", "structure": {"cell": {"a": 3.83, "c": 8.951}, "sites": [["Lu", "1a", 0, 0, 0], ["Bi", "2h", 0.5, 0.5, 0.2757], ["O", "4i", 0, 0.5, 0.1503], ["Cl", "1b", 0, 0, 0.5]], "relaxed_in": "r²SCAN", "starting_structure": "a measured one from the Crystallography Open Database"}, "values": {"net_doping_per_cm3": [1e+18, 1e+19, 1e+20, 1e+21], "seebeck_coefficient_microvolt_per_K": {"300 K": [556, 358, 167, 78], "600 K": [667, 469, 279, 139], "900 K": [745, 547, 352, 181]}, "seebeck_coefficient_with_scattering_by_density_of_states_microvolt_per_K": {"300 K": [537, 338, 138, -6], "600 K": [595, 396, 198, 32], "900 K": [650, 453, 257, 84]}, "seebeck_coefficient_by_axis_microvolt_per_K": {"a": {"300 K": [554, 356, 164, 66], "600 K": [656, 458, 267, 128], "900 K": [734, 537, 342, 175]}, "c": {"300 K": [983, 780, 537, 161], "600 K": [866, 667, 457, 205], "900 K": [836, 638, 436, 216]}}, "conductivity_over_relaxation_time_1e18_per_ohm_m_s": {"300 K": [0.026, 0.26, 2.6, 21], "600 K": [0.023, 0.23, 2.2, 19], "900 K": [0.019, 0.19, 1.9, 16]}, "conductivity_over_relaxation_time_by_axis_1e18_per_ohm_m_s": {"a": {"300 K": [0.039, 0.39, 3.8, 28], "600 K": [0.033, 0.33, 3.2, 24], "900 K": [0.025, 0.25, 2.5, 21]}, "c": {"300 K": [0.00034, 0.0035, 0.061, 8.2], "600 K": [0.0036, 0.037, 0.42, 8.0], "900 K": [0.0058, 0.058, 0.6, 7.2]}}, "undoped_seebeck_coefficient_microvolt_per_K": {"900 K": -564}, "undoped_seebeck_coefficient_with_scattering_by_density_of_states_microvolt_per_K": {"900 K": -908}, "undoped_seebeck_coefficient_by_axis_microvolt_per_K": {"a": {"900 K": -516}, "c": {"900 K": -760}}, "undoped_conductivity_over_relaxation_time_1e18_per_ohm_m_s": {"900 K": 0.00028}, "undoped_conductivity_over_relaxation_time_by_axis_1e18_per_ohm_m_s": {"a": {"900 K": 0.00033}, "c": {"900 K": 0.00017}}, "undoped_carriers_of_each_sign_per_cm3": {"900 K": 2800000000000000.0}, "fermi_level_below_the_valence_band_top_eV": {"300 K": [-0.11, -0.05, 0.02, 0.17], "600 K": [-0.28, -0.16, -0.03, 0.14], "900 K": [-0.48, -0.3, -0.12, 0.09]}, "conductivity_mass_in_electron_masses": {"300 K": [1.1, 1.1, 1.1, 1.3], "600 K": [1.2, 1.2, 1.3, 1.5], "900 K": [1.5, 1.5, 1.5, 1.7]}, "seebeck_mass_in_electron_masses": {"300 K": [1.6, 1.6, 1.5, 2.7], "600 K": [1.9, 1.9, 2.0, 2.7], "900 K": [2.3, 2.3, 2.4, 2.7]}, "highest_power_factor_over_relaxation_time_1e10_W_per_m_K2_s": {"300 K": 13, "600 K": 36, "900 K": 53}, "doping_at_that_power_factor_per_cm3": {"300 K": 1e+21, "600 K": 1e+21, "900 K": 1e+21}, "seebeck_coefficient_at_that_power_factor_microvolt_per_K": {"300 K": 78, "600 K": 139, "900 K": 181}, "with_a_coefficient_of_at_least_100_microvolt_per_K": {"highest_power_factor_over_relaxation_time_1e10_W_per_m_K2_s": {"300 K": 7.5}, "doping_at_that_power_factor_per_cm3": {"300 K": 3e+20}, "seebeck_coefficient_at_that_power_factor_microvolt_per_K": {"300 K": 101}}, "gap_of_these_bands_eV": 1.64}, "ground_state": {"method": "r²SCAN", "program": "dft", "energy_above_hull_meV_per_atom": 0, "magnetic_order": "none"}, "notes_on_the_results": {"notes": ["The bands have a gap of 1.64 eV, against a gap of 1.83 eV without spin–orbit coupling.", "Within 0.3 eV of their top, the valence bands have maxima at M (one valley), at R (2 valleys, 0.11 eV lower) and at a point near k = (0.15, 0, 0) (one valley, 0.21 eV lower). Here k is in the reciprocal axes of the conventional cell. Valleys with a barrier of under 15 meV between them count as one. Where two bands cross, the interpolation can make the crossing look like a valley.", "The sums count the calculated bands' states within 1.2 eV of the band edges, with BoltzTraP2's limit on the Fermi function's argument (fd._FD_XMAX) set to 60. For the second set, our script finds the mean squared velocity at each energy in bins of 0.005 meV, on up to eight randomly shifted k-meshes.", "BoltzTraP2 interpolated the bands from 366 k-points that symmetry leaves distinct, and misses further points near the edges by about 1 meV. The crystal's lattice planes lie up to 9.0 Å apart, so each k-point near a band edge was put on a line of 12 across the zone, at right angles to those planes. As a check, the sums were repeated with lines of half as many, and with a Fourier series that is smoother from one line to the next, each time with other random shifts. That changes the given tables of Seebeck coefficients and conductivities by 1% or less, with a coefficient's size taken as at least 86 μV/K and at most 500.", "The undoped values hang on the gap, and the coefficient above all on the assumption that electrons and holes have the same relaxation time. At 900 K they hold only for a perfect crystal, since a real one's defects can outnumber so few carriers. At 300 and 600 K so few carriers cross the gap that they aren't given.", "The values without an axis are for grains of all orientations side by side. It can conduct under 5% as well along c as it does at best, so the coefficient there is of little use.", "The highest power factor is sought among the dopings of 10¹⁷ to 10²¹ per cm³ that give the coefficient the carriers' own sign, and leave the Fermi level within 0.5 eV of the gap. At 300, 600 and 900 K it is still rising at one of those limits. At 300 K its coefficient is under 100 μV/K in size, so the carriers' own conduction of heat would leave a poor thermoelectric."]}, "run_times": {"this_property": ["r²SCAN+SOC single point with band energies, 3 runs (8 atoms, 72 k-points): from 8 s (bands at 40 k-points) to 14 s (bands at 99 k-points) on 16 vCPUs (AMD EPYC), summing to 32 s.", "r²SCAN+SOC single point with band energies (8 atoms, 72 k-points, bands at 241 k-points): 87 s on 4 vCPUs (Intel Xeon).", "BoltzTraP2, band interpolation and Boltzmann transport, 3 runs (8 atoms, 5 bands): from 9 s (366 irreducible k-points) to 11 s (228 irreducible k-points) on 4 vCPUs (AMD EPYC), summing to 30 s.", "BoltzTraP2, band interpolation and search for valleys (8 atoms, 5 bands, 131 irreducible k-points): 2 s on 4 vCPUs (Intel Xeon).", "Together these used 16 vCPU-minutes."]}}